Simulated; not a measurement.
{"material": "amorphous Pr₀.₇Ta₀.₃O₁.₈ on GaN", "family": "amorphous insulators on GaN and silicon carbide", "design": {"channel": "GaN", "host": "Pr", "guest": "Ta", "share": 0.3, "nitrogen": 0}, "what": "one cell of amorphous Pr₀.₇Ta₀.₃O₁.₈", "formula": "Pr24Ta10O61", "method": "Quenched from the melt with the learned potential PET-MAD, which also gave the vibrations, and relaxed with its cell in r²SCAN (our DFT code). The gap with vibrations is from one snapshot, so its difference from the gap at rest is noisy. A gap is at Γ. It passes over one filled level for every 20 anions, and up to as many empty ones that are spread over fewer than ten atoms. The optical permittivity is from r²SCAN in VASP.", "check_against_measurements": {"summary": "Barriers for holes were compared with 18 photoemission values from three groups, mostly of simple oxides on GaN. A change of insulator within one group's values was 0.63 eV off, against 1.03 eV for predicting no change, but among the metal oxides alone it was hardly better than predicting no change. Barriers for electrons failed the same check (1.6 eV off, no better than no change), and oxynitrides, the interface's own dipole and the other properties are unchecked.", "properties": {"barrier for holes": {"bar": "missed, with an error in a change of 0.63 eV, where 0.5 was allowed and predicting no change gives 1.03", "least_change_taken_as_resolved": "0.65 eV"}}, "failed": {"barrier for electrons": "an error in a change of 1.63 eV, against a bar of 0.50 and 1.60 for predicting no change"}}, "known_limit": "Against 12 measured cases on GaN and SiC, ten of this method's conduction edges were within about 0.8 eV, as often high as low. MgO's was about 3 eV too low, and that of an oxide of Al and Ti 1.5 eV too high. So a change in the barrier for electrons between insulators was no better than predicting none. Where our DFT code holds a lanthanide's 4f shell in the core, it uses pslibrary's PAW files with an added f projector. That projector was set by agreement with VASP, so a repeat in VASP isn't wholly independent.", "caveats": ["The learned potential treated Pr as La. DFT has Pr with its 4f shell in the core, so the edges leave out any 4f levels.", "By our own rule, a cell is partly crystallised if its cations' strongest Bragg peak is over half a perfect crystal's. Glassy ones have 0.15 to 0.4 of it, and some lie between.", "The hybrid's gaps of these glasses can miss those of real films by about 2 eV either way. Silica's is 9.9 eV against a measured 8.9 (Afanas'ev and Stesmans, 2000), and MgO's barriers on GaN are 2.3 eV for holes and 0.1 for electrons, against a measured 1.2 and 2.8 (Supardan and colleagues, 2019)."], "quench_ps": 14.4, "partly_crystallised": false, "density_g_cm3": 6.612, "optical_permittivity_zz": 3.874, "gap_ev": {"r2scan": 4.202, "hse06": 5.186, "dielectric_dependent_pbe0": 6.002, "dielectric_dependent_pbe0_with_vibrations": 5.764}, "cations": {"Pr": {"anions_around": 6.792, "median_bond_angstrom": 2.466}, "Ta": {"anions_around": 5.0, "median_bond_angstrom": 1.919}}, "largest_force_left_ev_angstrom": 0.043, "structure_from_learned_potential": {"lattice_angstrom": [[11.599, 0.0, 0.0], [0.0, 11.599, 0.0], [0.0, 0.0, 11.599]], "sites_fractional": [["O", 0.9022, 0.6951, 0.6577], ["Pr", 0.9774, 0.6954, 0.8531], ["O", 0.8356, 0.7508, 0.9791], ["O", 0.6888, 0.9081, 0.7264], ["Pr", 0.8194, 0.3277, 0.879], ["O", 0.9455, 0.4179, 0.491], ["O", 0.9394, 0.4951, 0.9127], ["O", 0.9378, 0.947, 0.3102], ["O", 0.8662, 0.212, 0.532], ["O", 0.4628, 0.9972, 0.6966], ["O", 0.6743, 0.9108, 0.3441], ["O", 0.2221, 0.4454, 0.0943], ["O", 0.2847, 0.914, 0.8499], ["Pr", 0.6297, 0.4932, 0.2883], ["Pr", 0.2507, 0.668, 0.0705], ["Pr", 0.0484, 0.5629, 0.5837], ["O", 0.3531, 0.4802, 0.7313], ["Ta", 0.7968, 0.3634, 0.52], ["O", 0.1439, 0.388, 0.6342], ["O", 0.3727, 0.8135, 0.1173], ["Pr", 0.7804, 0.9386, 0.9394], ["Pr", 0.1168, 0.3999, 0.865], ["Pr", 0.0915, 0.9019, 0.466], ["O", 0.4663, 0.2739, 0.6653], ["O", 0.6453, 0.5982, 0.6992], ["O", 0.7052, 0.7648, 0.5337], ["O", 0.1294, 0.7856, 0.9488], ["O", 0.1056, 0.0463, 0.8046], ["O", 0.9828, 0.2866, 0.7866], ["O", 0.7328, 0.359, 0.6693], ["Ta", 0.6026, 0.6184, 0.5486], ["Pr", 0.2715, 0.0438, 0.6831], ["O", 0.423, 0.3911, 0.2842], ["Pr", 0.5397, 0.9133, 0.5351], ["O", 0.6141, 0.2891, 0.8898], ["O", 0.0042, 0.6575, 0.3831], ["Pr", 0.2997, 0.7093, 0.7147], ["Ta", 0.5467, 0.653, 0.9853], ["O", 0.4677, 0.712, 0.5855], ["O", 0.9865, 0.9786, 0.0099], ["O", 0.2194, 0.6431, 0.2661], ["O", 0.4095, 0.8687, 0.366], ["Ta", 0.8147, 0.8357, 0.6536], ["Ta", 0.3025, 0.3452, 0.6612], ["O", 0.5379, 0.6483, 0.374], ["O", 0.3073, 0.3117, 0.4985], ["Ta", 0.3011, 0.3366, 0.1847], ["Pr", 0.8399, 0.5794, 0.0756], ["Ta", 0.8653, 0.2978, 0.1877], ["O", 0.213, 0.8653, 0.6124], ["O", 0.6556, 0.547, 0.9383], ["Ta", 0.1326, 0.95, 0.9317], ["O", 0.225, 0.6295, 0.5443], ["Pr", 0.3442, 0.5624, 0.4136], ["Pr", 0.5525, 0.4393, 0.7692], ["O", 0.9528, 0.2122, 0.3014], ["Pr", 0.0515, 0.0659, 0.1811], ["O", 0.3889, 0.2644, 0.0761], ["Pr", 0.5461, 0.7949, 0.2305], ["Pr", 0.5852, 0.2141, 0.0739], ["O", 0.5162, 0.4753, 0.5274], ["O", 0.5938, 0.0545, 0.9587], ["Pr", 0.1001, 0.272, 0.4446], ["O", 0.7562, 0.1681, 0.1909], ["Pr", 0.7838, 0.0856, 0.3851], ["O", 0.7986, 0.1231, 0.8275], ["Pr", 0.9507, 0.1098, 0.6976], ["Pr", 0.6077, 0.1238, 0.7499], ["Pr", 0.5012, 0.2559, 0.4676], ["O", 0.041, 0.6267, 0.1244], ["O", 0.5025, 0.6011, 0.1292], ["O", 0.7344, 0.5278, 0.4694], ["O", 0.7032, 0.3118, 0.3916], ["Pr", 0.825, 0.7781, 0.3557], ["O", 0.1322, 0.5886, 0.7773], ["O", 0.5931, 0.806, 0.0087], ["Ta", 0.0719, 0.5619, 0.2715], ["O", 0.7332, 0.3884, 0.1277], ["O", 0.1908, 0.9732, 0.3023], ["O", 0.3841, 0.0852, 0.441], ["O", 0.1627, 0.4437, 0.345], ["Pr", 0.4194, 0.955, 0.9909], ["O", 0.1073, 0.0856, 0.5413], ["O", 0.4125, 0.6499, 0.8989], ["O", 0.9362, 0.45, 0.2333], ["O", 0.9095, 0.8889, 0.7804], ["O", 0.4513, 0.0459, 0.19], ["O", 0.9437, 0.2618, 0.0573], ["O", 0.2147, 0.0209, 0.0488], ["Ta", 0.3502, 0.0044, 0.3091], ["O", 0.6263, 0.1011, 0.5284], ["O", 0.8825, 0.9311, 0.5431], ["O", 0.2121, 0.2179, 0.2504], ["O", 0.2566, 0.2453, 0.777], ["O", 0.7289, 0.6648, 0.2248]]}, "structure_after_r2scan": {"lattice_angstrom": [[11.509, -0.003, -0.33], [-0.003, 11.371, 0.029], [-0.33, 0.029, 11.845]], "sites_fractional": [["O", 0.9064, 0.6945, 0.6449], ["Pr", 0.9692, 0.6827, 0.8408], ["O", 0.8294, 0.7387, 0.96], ["O", 0.6875, 0.9045, 0.7182], ["Pr", 0.8402, 0.3104, 0.8849], ["O", 0.9451, 0.4323, 0.5058], ["O", 0.9449, 0.4901, 0.9176], ["O", 0.9281, 0.951, 0.3115], ["O", 0.8787, 0.2181, 0.5283], ["O", 0.4497, 0.9994, 0.6814], ["O", 0.666, 0.92, 0.3422], ["O", 0.2325, 0.4322, 0.084], ["O", 0.2738, 0.9105, 0.8589], ["Pr", 0.6314, 0.4934, 0.2845], ["Pr", 0.2344, 0.6549, 0.0681], ["Pr", 0.0648, 0.5782, 0.5793], ["O", 0.3688, 0.4818, 0.7441], ["Ta", 0.7974, 0.3706, 0.5245], ["O", 0.1527, 0.3933, 0.6399], ["O", 0.3725, 0.7923, 0.106], ["Pr", 0.7744, 0.9271, 0.9247], ["Pr", 0.1283, 0.3984, 0.8462], ["Pr", 0.0868, 0.9097, 0.4629], ["O", 0.4778, 0.2764, 0.6706], ["O", 0.6704, 0.6057, 0.6916], ["O", 0.7015, 0.7713, 0.5217], ["O", 0.1133, 0.7778, 0.9512], ["O", 0.0966, 0.053, 0.819], ["O", 0.9875, 0.2825, 0.7741], ["O", 0.7372, 0.3568, 0.6673], ["Ta", 0.601, 0.6246, 0.5483], ["Pr", 0.2564, 0.0358, 0.6989], ["O", 0.434, 0.3783, 0.2815], ["Pr", 0.531, 0.9233, 0.5243], ["O", 0.6346, 0.2916, 0.8848], ["O", 0.0111, 0.6838, 0.3888], ["Pr", 0.3119, 0.7096, 0.7155], ["Ta", 0.5253, 0.6562, 0.0003], ["O", 0.4786, 0.7256, 0.5933], ["O", 0.9731, 0.9746, 0.0112], ["O", 0.2205, 0.6347, 0.2649], ["O", 0.3981, 0.8819, 0.358], ["Ta", 0.813, 0.8343, 0.6456], ["Ta", 0.3185, 0.3492, 0.664], ["O", 0.528, 0.6421, 0.3765], ["O", 0.3111, 0.3271, 0.5018], ["Ta", 0.3237, 0.3218, 0.1667], ["Pr", 0.8327, 0.5801, 0.0713], ["Ta", 0.8699, 0.3015, 0.1934], ["O", 0.1927, 0.8522, 0.6215], ["O", 0.634, 0.5583, 0.9405], ["Ta", 0.1196, 0.9451, 0.939], ["O", 0.2501, 0.6187, 0.549], ["Pr", 0.3406, 0.538, 0.4114], ["Pr", 0.5744, 0.4487, 0.7679], ["O", 0.9642, 0.2157, 0.3059], ["Pr", 0.04, 0.0622, 0.1814], ["O", 0.4107, 0.2599, 0.0588], ["Pr", 0.5306, 0.7942, 0.2392], ["Pr", 0.603, 0.2106, 0.059], ["O", 0.5132, 0.4781, 0.5429], ["O", 0.5911, 0.0478, 0.9455], ["Pr", 0.0863, 0.2809, 0.47], ["O", 0.7585, 0.1702, 0.1976], ["Pr", 0.7814, 0.0905, 0.3866], ["O", 0.8021, 0.1148, 0.8245], ["Pr", 0.9435, 0.1003, 0.6942], ["Pr", 0.6045, 0.1203, 0.7482], ["Pr", 0.5104, 0.2632, 0.4775], ["O", 0.0301, 0.6312, 0.1324], ["O", 0.4981, 0.5876, 0.1387], ["O", 0.73, 0.5292, 0.4681], ["O", 0.7003, 0.3114, 0.3952], ["Pr", 0.8164, 0.7822, 0.3569], ["O", 0.1361, 0.5916, 0.7736], ["O", 0.5867, 0.8085, 0.022], ["Ta", 0.0658, 0.5764, 0.2817], ["O", 0.7331, 0.3896, 0.1259], ["O", 0.1813, 0.9801, 0.3083], ["O", 0.399, 0.1021, 0.4214], ["O", 0.1417, 0.4523, 0.3668], ["Pr", 0.4158, 0.9507, 0.9964], ["O", 0.1082, 0.0898, 0.5529], ["O", 0.3891, 0.655, 0.9093], ["O", 0.9302, 0.4582, 0.2403], ["O", 0.9108, 0.8848, 0.7756], ["O", 0.4487, 0.0348, 0.1805], ["O", 0.9443, 0.2551, 0.0686], ["O", 0.2063, 0.0083, 0.0602], ["Ta", 0.3413, 0.0246, 0.2952], ["O", 0.6354, 0.1053, 0.5379], ["O", 0.8799, 0.937, 0.542], ["O", 0.2466, 0.1938, 0.2287], ["O", 0.2692, 0.2424, 0.7713], ["O", 0.7271, 0.6659, 0.222]]}, "run_times": ["r²SCAN and HSE06 on the channel's crystal in our DFT code (4 atoms): 11 s on 16 vCPUs (Intel Xeon).", "melt, quench and vibrations of the glass with PET-MAD, 6 runs (95 atoms): 2,023 to 2,176 s each on 4 vCPUs (AMD EPYC).", "r²SCAN relaxation of the glass in our DFT code, 6 runs (95 atoms): 211 to 457 s each on 16 vCPUs (Intel Xeon).", "levels of the glass in our DFT code, once with HSE06 and twice with dielectric-dependent PBE0, 6 runs (95 atoms): 240 to 368 s each on 16 vCPUs (AMD EPYC, Intel Xeon).", "melt and quench of the insulator on the channel with PET-MAD, 10 runs (278 atoms): 973 to 2,701 s each on 16 vCPUs (AMD EPYC).", "r²SCAN relaxation of the stack in our DFT code, 10 runs (368 atoms): 512 to 1,136 s each on 16 vCPUs (Intel Xeon)."]}